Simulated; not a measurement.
{"formula": "SrAg2Se2", "space_group": "P-3m1", "property": "electronic permittivity and Born charges", "method": {"name": "HSE06 perturbation theory, with the ions held, on the structure from r²SCAN+rVV10", "program": "dft", "known_error": "In our tests of HSE06 on 19 crystals without moments, the electronic permittivity was typically 2% from the measured one, and at worst 35% too low."}, "notes": ["The indices and the reflectance, at normal incidence, hold well below the gap and above the vibrations, and the polarisability is by Clausius and Mossotti's relation. A single permittivity is a mean over directions, and the single index and the reflectance follow from the mean electronic permittivity. The principal indices are listed lowest first, and the birefringence is their spread.", "Tensors have x along a and y in the plane of a and b, and a Born tensor is that of the atom at its site's listed position, with a row for each direction of the field.", "The structure's stability wasn't tested in HSE06.", "The remaining notes are on the crystal's structure and ground state.", "r²SCAN+rVV10 puts Cu's and Ag's filled d levels too high, so such a compound's gap is typically 0.6 to 1.1 eV too narrow, and can close."], "caution": "Some of these results are doubtful; see the notes after them.", "values": {"electronic_permittivity": 6.56, "refractive_index": 2.56, "principal_refractive_indices": [2.554, 2.554, 2.577], "birefringence": 0.024, "reflectance_below_the_gap": 0.192, "electronic_polarisability_Å3_per_formula_unit": 18.9, "electronic_permittivity_tensor": [[6.52, 0, 0], [0, 6.52, 0], [0, 0, 6.64]], "born_charges_e": [{"site": "Ag", "mean": 1.18, "tensor": [[1.24, 0, 0], [0, 1.24, 0], [0, 0, 1.07]]}, {"site": "Sr", "mean": 2.57, "tensor": [[2.44, 0, 0], [0, 2.44, 0], [0, 0, 2.81]]}, {"site": "Se", "mean": -2.47, "tensor": [[-2.46, 0, 0], [0, -2.46, 0], [0, 0, -2.48]]}]}, "structure": {"cell": {"a": 4.41, "c": 7.231}, "sites": [["Ag", "2d", "1/3", "2/3", 0.3822], ["Sr", "1a", 0, 0, 0], ["Se", "2d", "1/3", "2/3", 0.76]], "relaxed_in": "r²SCAN+rVV10", "starting_structure": "a calculated one, made by putting other elements into a structure from the Materials Project or the Crystallography Open Database and relaxing it with the learned potential PET-OMat"}, "ground_state": {"method": "r²SCAN+rVV10", "program": "dft", "energy_above_hull_meV_per_atom": 12, "magnetic_order": "none"}, "notes_on_the_results": {"notes": ["Where the gap without exact exchange is narrow or closed, as it is here, HSE06's electronic permittivity can be far off."]}, "run_times": {"this_property": ["HSE06 single point (5 atoms, 75 k-points): 13 s on 16 vCPUs (Intel Xeon).", "HSE06 DFPT permittivity and Born charges with their ground state (5 atoms, 75 k-points, 600-point k-mesh for the field's response in a reduced basis, 1,568-point k-mesh for the sum of the electric susceptibility, 18-point k-mesh for the exact exchange in that response): 15 min on 16 vCPUs (Intel Xeon).", "Together these used 3.9 vCPU-hours."]}}